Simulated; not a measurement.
{"formula": "Ba3Au4Al2", "space_group": "C2/m", "property": "Bader charges", "method": {"name": "r²SCAN, with Bader's analysis of the density", "program": "our DFT code", "known_error": "In our tests on over 100 crystals, our DFT code's and VASP's mean charges of an element differed by 0.01 e in the median, and by about 0.3 e at most, in perchlorates, where our DFT code's match a calculation with all the electrons."}, "notes": ["Sites are numbered by element in the order of the structure's list, and are given only where an element's atoms differ by 0.05 e or more.", "A Bader charge is not an oxidation state: in a salt it's usually smaller, and in an alloy it also counts how the atoms share the space.", "Our own script averages the atoms' charges, and gives any maximum of the density on a bond between two like atoms of a non-metal or metalloid to those atoms.", "Electrons between the atoms, as in an electride, count as an atom's unless the density has a maximum there.", "The values leave out spin–orbit coupling."], "values": {"mean_charges_e": {"Ba": 1.28, "Au": -1.63, "Al": 1.33}, "charges_of_unlike_sites_e": {"Ba1": 1.33, "Ba2": 1.26, "Au1": -2.01, "Au2": -1.24}, "mean_basin_volumes_Å3": {"Ba": 27.7, "Au": 35.8, "Al": 12.9}}, "structure": {"cell": {"a": 12.505, "b": 4.682, "c": 9.35, "beta": 112.97}, "sites": [["Ba", "2a", 0, 0, 0], ["Ba", "4i", 0.3821, 0, 0.3076], ["Au", "4i", 0.1284, 0, 0.4114], ["Au", "4i", 0.2807, 0, 0.9172], ["Al", "4i", 0.3234, 0, 0.66]], "relaxed_in": "r²SCAN", "starting_structure": "a calculated one from the Alexandria database"}, "ground_state": {"method": "r²SCAN", "program": "our DFT code", "energy_above_hull_meV_per_atom": 37, "magnetic_order": "none"}, "run_times": {"this_property": ["Our DFT code, r²SCAN single point with Bader charges (9 atoms, 432 k-points): 15 s on 16 vCPUs (AMD EPYC)."]}}